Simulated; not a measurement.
{"formula": "PaTaVO6", "space_group": "P-31c", "property": "Bader charges", "method": {"name": "r²SCAN+U (U = 1 eV on V), with Bader's analysis of the density", "program": "our DFT code", "known_error": "In our tests on over 100 crystals, our DFT code's and VASP's mean charges of an element differed by 0.01 e in the median, and by about 0.3 e at most, in perchlorates, where our DFT code's match a calculation with all the electrons."}, "notes": ["A Bader charge is not an oxidation state: in a salt it's usually smaller, and in an alloy it also counts how the atoms share the space.", "Our own script averages the atoms' charges, and gives any maximum of the density on a bond between two like atoms of a non-metal or metalloid to those atoms.", "The values leave out spin–orbit coupling.", "The remaining notes are on the crystal's structure and ground state.", "Few compounds of Pa have been made, so a missing competing phase is likelier than usual.", "In our tests on oxides, the gap in r²SCAN with a U missed measured ones by 0.5 eV on average, and was about as often too wide as too narrow.", "r²SCAN+U can choose the wrong magnetic order, or give one to a crystal that really has none."], "structure": {"cell": {"a": 5.535, "c": 8.711}, "sites": [["Pa", "2c", "1/3", "2/3", 0.25], ["Ta", "2d", "2/3", "1/3", 0.25], ["V", "2b", 0, 0, 0], ["O", "12i", 0.0265, 0.3594, 0.6309]], "relaxed_in": "r²SCAN+U (U = 1 eV on V)", "starting_structure": "a calculated one from the Alexandria database"}, "values": {"mean_charges_e": {"Pa": 2.94, "Ta": 2.95, "V": 1.63, "O": -1.25}, "mean_basin_volumes_Å3": {"Pa": 15.8, "Ta": 9.1, "V": 11.3, "O": 13.2}}, "ground_state": {"method": "r²SCAN+U", "program": "our DFT code", "energy_above_hull_meV_per_atom": 160, "magnetic_order": "antiferromagnetic"}, "run_times": {"this_property": ["Our DFT code, r²SCAN+U single point with Bader charges (18 atoms, 245 k-points, spin-polarised): 36 s on 16 vCPUs (Intel Xeon)."]}}